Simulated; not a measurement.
{"formula": "CrTaNbO6", "space_group": "P4_2nm", "property": "electric field gradients and quadrupole couplings", "method": {"name": "r²SCAN+U (U = 1 eV on Cr)", "program": "dft", "known_error": "In our tests on 74 crystals, none a known magnet or with a U, 83 quadrupole couplings lay typically 10% from the measured ones, but small ones can be far off, and in four salts with nearly degenerate d orbitals Fe's Mössbauer splittings were mostly 1.6 to 3 times too large."}, "notes": ["The gradients are for atoms at rest. Vzz is the tensor's principal value of largest size. A coupling is the size of eQVzz/h, for the isotope's tabulated quadrupole moment Q (Stone, IAEA, INDC(NDS)-0833, 2021). A site's number counts its element's sites in the structure's order.", "Spin–orbit coupling is left out, which can move the gradients at and beside Ta. In our tests it moved some heavy elements' by next to nothing, and Bi's in Bi₂Se₃ by over half.", "The remaining notes are on the crystal's structure and ground state.", "r²SCAN+U can choose the wrong magnetic order, or give one to a crystal that really has none."], "caution": "The crystal's structure or ground state is in some doubt; see the notes after the results.", "structure": {"cell": {"a": 4.692, "c": 9.154}, "sites": [["Cr", "2a", 0, 0, 0], ["Ta", "2a", 0, 0, 0.3391], ["Nb", "2a", 0, 0, 0.6646], ["O", "4c", 0.2031, 0.2031, 0.4954], ["O", "4c", 0.1969, 0.1969, 0.1686], ["O", "4c", 0.1995, 0.1995, 0.8368]], "relaxed_in": "r²SCAN+U (U = 1 eV on Cr)", "starting_structure": "a calculated one from the Alexandria database"}, "values": {"sites": {"Cr": {"Vzz_1e21_V_per_m2": -3.47, "asymmetry": 0.13, "isotope": "53Cr", "quadrupole_coupling_size_MHz": 12.6, "highest_NQR_line_MHz": 6.32}, "Ta": {"Vzz_1e21_V_per_m2": 8.37, "asymmetry": 0.02, "isotope": "181Ta", "quadrupole_coupling_size_MHz": 641, "highest_NQR_line_MHz": 137}, "Nb": {"Vzz_1e21_V_per_m2": 5.63, "asymmetry": 0.7, "Vzz_axis": "at right angles to c (towards a neighbouring O)", "isotope": "93Nb", "quadrupole_coupling_size_MHz": 43.6, "highest_NQR_line_MHz": 6.97}, "O1": {"Vzz_1e21_V_per_m2": 3.03, "asymmetry": 0.79, "isotope": "17O", "quadrupole_coupling_size_MHz": 1.87, "highest_NQR_line_MHz": 0.513}, "O2": {"Vzz_1e21_V_per_m2": -3.06, "asymmetry": 0.78, "isotope": "17O", "quadrupole_coupling_size_MHz": 1.89, "highest_NQR_line_MHz": 0.519}, "O3": {"Vzz_1e21_V_per_m2": -3.17, "asymmetry": 0.67, "isotope": "17O", "quadrupole_coupling_size_MHz": 1.96, "highest_NQR_line_MHz": 0.548}}}, "ground_state": {"method": "r²SCAN+U", "program": "dft", "energy_above_hull_meV_per_atom": 16, "magnetic_order": "antiferromagnetic", "kind_of_order_is_decided_in_this_method": false}, "notes_on_the_results": {"notes": ["By Löwdin's projections, Nb's d orbitals hold 3.13 electrons, and dxy + dx²−y² − (dxz + dyz)/2 − dz² is +0.42, with z along the axis of Vzz. These counts move charge from anions to cations, so they compare only between sites with like neighbours, and to about 0.03 electron. A positive imbalance makes Vzz more positive, but uneven p orbitals, which aren't counted, often outweigh it.", "The gradients are those of the magnetic state, whose order, uneven filling of the orbitals or slight distortion can give a site a gradient or an asymmetry that the structure's symmetry forbids. Where it makes a site's atoms differ, the largest is given. Vzz runs from +4.57 to +5.63 at Nb, from −3.47 to −3.33 at Cr and from +7.10 to +8.37 at Ta. An NQR line leaves out the hyperfine field of that order, which would split it.", "The remaining notes are on the crystal's structure and ground state.", "The electrons with a U may settle in several states, and this is the lowest that a search found in this cell.", "The ground state's band edges weren't searched for again with spin–orbit coupling, so its gap with that may be too wide.", "The crystal has moments on Nb, which has no U, and in our tests on such compounds so narrow a gap in r²SCAN+U was typically a seventh of HSE06's."]}, "run_times": {"this_property": ["r²SCAN+U single point with electric field gradients (36 atoms, 98 k-points, spin-polarised): 2.2 min on 16 vCPUs (AMD EPYC).", "r²SCAN+U single point (36 atoms, 98 k-points, spin-polarised): 2.9 min on 16 vCPUs (AMD EPYC).", "Together these used 81 vCPU-minutes."]}}